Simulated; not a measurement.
{"formula": "LaPd2O4", "space_group": "I4_1/a", "property": "electric field gradients and quadrupole couplings", "method": {"name": "r²SCAN", "program": "dft", "known_error": "In our tests on 74 crystals, none a known magnet or with a U, 83 quadrupole couplings lay typically 10% from the measured ones, but small ones can be far off, and in four salts with nearly degenerate d orbitals Fe's Mössbauer splittings were mostly 1.6 to 3 times too large."}, "notes": ["The gradients are for atoms at rest. Vzz is the tensor's principal value of largest size. A coupling is the size of eQVzz/h, for the isotope's tabulated quadrupole moment Q (Stone, IAEA, INDC(NDS)-0833, 2021).", "The gradients are those of the magnetic state, whose order, uneven filling of the orbitals or slight distortion can give a site a gradient or an asymmetry that the structure's symmetry forbids. Where it makes a site's atoms differ, the largest is given. An NQR line leaves out the hyperfine field of that order, which would split it.", "The remaining notes are on the crystal's structure and ground state.", "Without a U, r²SCAN can turn an insulating oxide or halide with moments into a metal.", "r²SCAN can give a metal moments that are too large, or that the real one lacks, and can choose the wrong order."], "caution": "Some of these results are doubtful; see the notes after them.", "structure": {"origin_choice": 2, "cell": {"a": 5.942, "c": 10.296}, "sites": [["La", "4a", 0, 0.25, 0.125], ["Pd", "8d", 0, 0, 0.5], ["O", "16f", 0.1496, 0.0432, 0.3265]], "relaxed_in": "r²SCAN", "starting_structure": "a calculated one from the Materials Project"}, "values": {"sites": {"La": {"Vzz_1e21_V_per_m2": 2.36, "asymmetry": 0.0, "Vzz_axis": "along c", "isotope": "139La", "quadrupole_coupling_size_MHz": 11.7, "highest_NQR_line_MHz": 2.52}, "Pd": {"Vzz_1e21_V_per_m2": null}, "O": {"Vzz_1e21_V_per_m2": -8.8, "asymmetry": 0.75, "isotope": "17O", "quadrupole_coupling_size_MHz": 5.45, "highest_NQR_line_MHz": 1.5}}}, "ground_state": {"method": "r²SCAN", "program": "dft", "energy_above_hull_meV_per_atom": 0, "magnetic_order": "ferromagnetic", "kind_of_order_is_decided_in_this_method": false}, "notes_on_the_results": {"notes": ["In 10²¹ V/m², Vzz comes out as −4.93 (asymmetry 0.95) at Pd. That isn't given as a value, since it's what is left of large parts that cancel, on which our codes have disagreed.", "At O, a coarser mesh of k-points may change the gradient by up to a quarter, or by 0.04 × 10²¹ V/m² where it is small.", "Where the asymmetry is near 1, Vzz's sign and axis say little.", "The remaining notes are on the crystal's structure and ground state.", "The magnetic order is undecided, since the lowest states are too close to rank with confidence."]}, "run_times": {"this_property": ["r²SCAN single point with electric field gradients, 2 runs (14 atoms, spin-polarised): 40 s (1,024 k-points) and 2.2 min (576 k-points) on 16 vCPUs (AMD EPYC)."]}}